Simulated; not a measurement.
{"formula": "Y6Ge2SiTe3", "space_group": "C2/m", "property": "plasma frequency and Fermi velocity", "method": {"name": "r²SCAN+rVV10", "program": "The DFT code and BoltzTraP2 26.3.1", "known_error": "In our tests on 28 metals, its plasma frequencies missed the measured ones by 13% in the median and were mostly too high, most of all in the magnets Fe and FeSn, at 1.7 and 2.6 times the measured."}, "notes": ["BoltzTraP2 interpolated the bands from 10432 irreducible k-points. The sums over the Fermi surface are at 300 K, without spin–orbit coupling. The plasma frequency is Drude's, unscreened. All electrons are taken to have one mean free path λ, which isn't calculated. Correlations that make electrons heavier are left out."], "structure": {"cell": {"a": 18.691, "b": 4.225, "c": 8.598, "beta": 104.69}, "sites": [["Y", "4i", 0.1594, 0, 0.1], ["Y", "4i", 0.1734, 0, 0.5662], ["Y", "4i", 0.4933, 0, 0.7677], ["Ge", "4i", 0.3334, 0, 0.6668], ["Si", "2a", 0, 0, 0], ["Te", "2c", 0, 0, 0.5], ["Te", "4i", 0.3332, 0, 0.1667]], "relaxed_in": "r²SCAN+rVV10", "starting_structure": "a calculated one from the Alexandria database"}, "values": {"plasma_frequency_eV": 1.79, "rms_fermi_velocity_1e5_m_per_s": 5.55, "resistivity_times_mean_free_path_1e-16_ohm_m2": 87.0, "lowest_plasma_frequency_eV": 1.65, "highest_plasma_frequency_eV": 1.88, "resistivity_times_mean_free_path_along_best_axis_1e-16_ohm_m2": 80.0, "resistivity_times_mean_free_path_along_worst_axis_1e-16_ohm_m2": 100}, "ground_state": {"method": "r²SCAN+rVV10", "program": "dft", "energy_above_hull_meV_per_atom": 6, "magnetic_order": "none"}, "notes_on_the_results": {"notes": ["The plasma frequency is 1.88 eV at 19° from [101], 1.85 along b and 1.65 at 23° from [10−1], with a root mean square of 1.79. On their own k-mesh, these sums have 0.11 states per eV and atom at the Fermi level.", "The resistivity times λ is 80.0 × 10⁻¹⁶ Ω m² at 17° from [101], 83.4 along b and 100 at 25° from [10−1], with a harmonic mean of 87.0."]}, "run_times": {"this_property": ["r²SCAN+rVV10 single point with band energies, 17 runs (12 atoms, 135 k-points): from 12 s (bands at 69 k-points) to 81 s (bands at 1,738 k-points) on 16 vCPUs (AMD EPYC), summing to 13 min.", "BoltzTraP2, band interpolation and Boltzmann transport, 4 runs (12 atoms, 7 bands): from 3 s (69 irreducible k-points) to 6 s (1,352 irreducible k-points) on 4 vCPUs (AMD EPYC), summing to 15 s.", "BoltzTraP2, band interpolation and Boltzmann transport, 2 runs (12 atoms, 7 bands): 31 s (3,692 irreducible k-points) and 5.4 min (10,432 irreducible k-points) on 32 vCPUs.", "Together these used 6.6 vCPU-hours."]}}